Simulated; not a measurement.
{"formula": "Y2Cu2Au", "space_group": "C2/m", "property": "optical response and colour of a metal", "method": {"name": "r²SCAN", "program": "dft", "known_error": "In our tests on 21 metals, its reflectance near 633 nm missed the measured one by 4 percentage points in the median, but by 19 to 28 in copper, TiN and AuAl₂, and in an earlier test by 38 in VN."}, "notes": ["The spectrum is that of independent particles, without local fields or spin–orbit coupling. The free electrons' damping isn't calculated, but taken as 0.1 eV. The transitions between bands are smeared by 0.1 eV, and their lifetimes, which would smooth peaks and dips, are left out.", "A reflectance is a flat surface's at normal incidence, and the colour is that of its mirror reflection in daylight. They and ε are means over polarisations. The film is free-standing and has that mean ε, and the sunlight is AM1.5G. The sphere is far smaller than the wavelength, and a value for a range is a mean over photon energy.", "r²SCAN puts the filled d bands of Cu and Au too high, so any transitions from them begin too low, in a true metal by some tenths of an eV.", "The lowest plasmon is taken as the first energy at which ε₁ rises through zero with an ε₂ under 2, or under 5 if that zero is sharp. The strongest peak of energy loss can lie far higher. Over 8 eV ε₁ often grazes zero, so the plasmon can be many eV wide, and another zero could have counted. Its energy hasn't been tested against measurement."], "structure": {"cell": {"a": 10.338, "b": 4.082, "c": 10.698, "beta": 114.05}, "sites": [["Y", "4i", 0.0132, 0, 0.3396], ["Y", "4i", 0.19, 0, 0.1106], ["Cu", "4i", 0.3687, 0, 0.446], ["Cu", "4i", 0.4751, 0, 0.1061], ["Au", "4i", 0.283, 0, 0.6699]], "relaxed_in": "r²SCAN", "starting_structure": "a calculated one from the Alexandria database"}, "values": {"unscreened_plasma_energy_of_free_electrons_eV": 3.64, "least_unscreened_plasma_energy_over_polarisations_eV": 2.66, "polarisation_of_plasmon_and_onset": "in the direction in which the crystal conducts best", "lowest_plasmon_eV": 12.36, "interband_onset_eV": null, "reflectance_percent": {"450 nm": 45, "550 nm": 58, "633 nm": 66, "650 nm": 67}, "permittivity_at_633_nm": {"ε1": -9.8, "ε2": 12}, "interband_ε2": {"0.5 eV": 91, "0.75 eV": 60, "1 eV": 42, "1.25 eV": 29, "1.5 eV": 21, "2 eV": 11, "3 eV": 8.1, "5 eV": 4.1}, "plasmonic_quality_−ε1/ε2_at_633_nm": 0.82, "colour_CIELAB": {"L*": 81, "a*": 2, "b*": 13, "C*": 14}, "sunlight_absorbed_by_an_opaque_piece_percent": 35, "daylight_through_a_10_nm_film_percent": 39, "width_of_hyperbolic_range_eV": 0.0, "absorption_of_a_small_sphere_in_water_um2_per_um3": {"400 to 700 nm": 27, "700 to 1350 nm": 4.8}, "mean_interband_ε2_from_800_to_2500_nm": 45}, "ground_state": {"method": "r²SCAN", "program": "dft", "energy_above_hull_meV_per_atom": 78, "magnetic_order": "none"}, "notes_on_the_results": {"notes": ["The free electrons' plasma energy is 3.64 eV (4.6 along b, 3.5 at 3° from c and 2.7 nearly perpendicular to the bc plane). The plasmon is given for light polarised in the direction in which the crystal conducts best. That polarisation's ε₁ first rises through zero at 6.07 eV, but with an ε₂ of 4.5 that is too damped to count as a plasmon. With such a loss a zero counts only if its width is under a fifth of its energy, and this one's width is more than that energy. The lowest zero that is sharp, or has little loss, is the plasmon at 12.36 eV.", "Up to 8 eV, the mean ε₂ of the transitions between bands has a local peak of 5.6 at 6.4 eV. For light polarised in the direction in which the crystal conducts best, the ε₂ of the transitions between bands is already over 1 at 0.3 eV, the lowest energy that is looked at, so no onset is given. A clear window, in which it stays under 1 just above the plasmon, is looked for only where the plasmon lies under 5 eV.", "At 633 nm, depending on the polarisation, the reflectance runs from 63 to 70%, a contrast of 8 points by the unrounded values.", "Between 0.5 and 5 eV, a small sphere of it in water absorbs with its most prominent peak at 4.92 eV, where its cross-section for each volume is 96 μm² per μm³ and ε is −1.6 + 3.9i for the polarisation that absorbs most. The sphere's plasmon needs ε₁ near −3.5 and a small ε₂.", "From 5.12 eV to 6.37 eV, ε₁ is negative for one polarisation and positive for another, and that is the widest of several such stretches. But to count as hyperbolic it has to be larger in size than ε₂ in both, and no such range is 0.05 eV wide. Within that stretch it comes nearest at 6.10 eV, where ε is −1.1 + 5.5i at 22° from c and 1.2 + 5.8i at 47° from a."]}, "run_times": {"this_property": ["r²SCAN single point with independent-particle optics (10 atoms, 288 k-points, 144-point k-mesh for the optics, 161 bands, k·p interpolation between the k-points): 95 s on 4 vCPUs (Intel Xeon)."]}}